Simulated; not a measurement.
{"formula": "CoCl2·H2O", "space_group": "Pna2_1", "property": "dielectric response", "method": {"name": "r²SCAN+U+rVV10 (U = 2.3 eV on Co) finite displacements for the vibrations and the Born charges, by forces and Berry phases, and HSE06 perturbation theory for the electronic permittivity, at 0 K, in its magnetic order", "program": "dft", "known_error": "In our tests of this method on magnetic insulators in which HSE06 gave a value, most of them with a U, the electronic permittivity was typically 5% from the measured one (12 crystals, whose mean errors reached 10%), and the static one typically 7% (15, many measured at room temperature, whose mean errors reached 21%), but no tested crystal was molecular or hydrogen-bonded or was made of layers or chains."}, "notes": ["Harmonic stretches of bonds to H lie several per cent above the real ones.", "Any group that turns in the real crystal, and would add to the static permittivity, is held here in one orientation.", "The indices and the reflectance, at normal incidence, hold well below the gap and above the vibrations, and the polarisability is by Clausius and Mossotti's relation. A single permittivity is a mean over directions, and the single index and the reflectance follow from the mean electronic permittivity. The principal indices are listed lowest first, and the birefringence is their spread.", "Tensors have x along a and y in the plane of a and b, and a Born tensor is that of the atom at its site's listed position, with a row for each direction of the field. An element's sites are numbered in the structure's order.", "The listed frequencies are harmonic, at Γ and transverse, with each degenerate set given once. Stability away from Γ wasn't calculated.", "The static permittivity is for a cell that keeps its shape, so it leaves out any part from a piezoelectric strain.", "The remaining notes are on the crystal's structure and ground state.", "In our tests on five chlorides and bromides, the gap in r²SCAN with a U was up to 1.5 eV too narrow.", "r²SCAN+U+rVV10 can choose the wrong magnetic order, or give one to a crystal that really has none.", "With a U, an order of the d orbitals can distort a crystal far more than it really does."], "caution": "Some of these results are doubtful; see the notes after them.", "values": {"static_permittivity": 8.7, "electronic_permittivity": 3.01, "ionic_permittivity": 5.69, "refractive_index": 1.74, "principal_refractive_indices": [1.692, 1.746, 1.768], "birefringence": 0.076, "reflectance_below_the_gap": 0.072, "electronic_polarisability_Å3_per_formula_unit": 8.2, "static_permittivity_tensor": [[6.01, 0, 0], [0, 4.41, 0], [0, 0, 15.7]], "electronic_permittivity_tensor": [[3.05, 0, 0], [0, 2.86, 0], [0, 0, 3.13]], "born_charges_e": [{"site": "Co", "mean": 2.06, "tensor": [[2.07, 0.24, -0.02], [0.17, 1.73, -0.01], [-0.01, -0.02, 2.4]]}, {"site": "O", "mean": -1.2, "tensor": [[-1.44, 0.12, -0.01], [0.11, -1.42, 0.01], [-0.02, 0.02, -0.75]]}, {"site": "H1", "mean": 0.63, "tensor": [[1.19, 0.25, 0.01], [0.2, 0.36, -0.01], [0.02, -0.01, 0.35]]}, {"site": "H2", "mean": 0.6, "tensor": [[0.35, 0.14, 0.01], [0.28, 1.08, -0.01], [0, -0.01, 0.39]]}, {"site": "Cl1", "mean": -1.01, "tensor": [[-1.01, -0.08, 0], [0, -0.81, 0], [0, 0.01, -1.22]]}, {"site": "Cl2", "mean": -1.09, "tensor": [[-1.16, -0.27, 0.01], [-0.2, -0.93, 0.02], [0, 0.01, -1.17]]}], "infrared_active_frequencies_cm-1": [41, 46, 51, 63, 78, 81, 90, 97, 113, 132, 133, 140, 140, 144, 152, 168, 175, 192, 193, 199, 201, 221, 227, 232, 238, 243, 244, 251, 254, 255, 258, 258, 273, 420, 421, 425, 431, 438, 441, 649, 666, 667, 1589, 1595, 1597, 3525, 3532, 3555, 3593, 3595, 3627], "permittivity_that_each_adds": [0.17, 0.0, 0.09, 0.01, 2.67, 0.03, 0.03, 0.02, 0.0, 0.0, 0.0, 0.03, 0.14, 0.01, 0.07, 0.04, 0.18, 0.07, 0.1, 0.03, 0.01, 0.47, 0.02, 0.07, 0.02, 0.41, 0.03, 0.45, 0.01, 0.12, 0.14, 0.04, 0.04, 0.02, 0.02, 0.0, 0.01, 0.01, 0.01, 0.02, 0.0, 0.03, 0.0, 0.0, 0.0, 0.01, 0.0, 0.0, 0.0, 0.02, 0.01], "other_optical_frequencies_cm-1": [29, 87, 104, 137, 141, 144, 180, 190, 222, 233, 248, 263, 426, 442, 671, 1604, 3538, 3638], "highest_polar_longitudinal_frequency_cm-1": 3648}, "structure": {"cell": {"a": 8.766, "b": 11.14, "c": 3.503}, "sites": [["Co", "4a", 0.179, 0.0206, 0], ["O", "4a", 0.1646, 0.6513, 0.4928], ["H", "4a", 0.0549, 0.6402, 0.5158], ["H", "4a", 0.1899, 0.7362, 0.5119], ["Cl", "4a", 0.0316, 0.1281, 0.4977], ["Cl", "4a", 0.1892, 0.4101, 0.0025]], "relaxed_in": "r²SCAN+U+rVV10 (U = 2.3 eV on Co)", "starting_structure": "a measured one from the Crystallography Open Database"}, "ground_state": {"method": "r²SCAN+U+rVV10", "program": "dft", "energy_above_hull_meV_per_atom": 0, "magnetic_order": "antiferromagnetic"}, "notes_on_the_results": {"notes": ["Perturbation theory here doesn't take r²SCAN with spin, so the electronic permittivity is HSE06's, on the same structure. The field's k-mesh was a little too coarse. So HSE06's response is corrected by half of the change that PBEsol+U shows from that mesh to a converged one, since HSE06's electronic permittivity changed by about that share in our tests. Uncorrected, the mean electronic permittivity is 2.99.", "Of the 5.69 that the ions add to the mean permittivity, 2.67 comes from the vibration at 78 cm⁻¹ (kinetic energy 77% O and 11% Cl) and 0.47 from that at 221 cm⁻¹ (39% O, 36% Cl, 15% H and 10% Co). The lowest vibration that adds 0.1 or more is at 41 cm⁻¹ (49% O, 28% Cl and 22% Co), and adds 0.17. The polar vibrations' mean frequency, weighted by what each adds and taken over inverse squares, is 94 cm⁻¹.", "The lowest optical vibration's kinetic energy is 43% Cl, 42% Co and 15% O, and the highest one's 92% H.", "For comparison, the crystal was relaxed again and calculated wholly in PBEsol, with a U of 3.32 eV on Co, without dispersion forces. Its volume there is 0.7% smaller, and its space group is Pnma. Its gap on the k-mesh is then 2.45 eV. That gives a mean electronic permittivity of 3.40 and a static one of 7.54, with the lowest vibration at 24 cm⁻¹. That relaxation, and any run in PBEsol with phonons or Berry phases, count in this record's times, but not in its values.", "The remaining notes are on the crystal's structure and ground state.", "The crystal's relaxation began in space group Pnma with 24 atoms in the primitive cell, and didn't keep that symmetry."]}, "run_times": {"this_property": ["r²SCAN+U+rVV10 finite-difference Γ-point phonons with their ground state (24 atoms, 32 k-points, spin-polarised): 40 min on 16 vCPUs (Intel Xeon).", "r²SCAN+U+rVV10 single point with Berry-phase polarisation, 37 runs (24 atoms, 42 k-points, spin-polarised): 15 to 76 s each on 16 vCPUs, summing to 19 min.", "HSE06 single point (24 atoms, 8 k-points, spin-polarised): 46 s on 16 vCPUs (AMD EPYC).", "HSE06 DFPT permittivity and Born charges with their ground state (24 atoms, 8 k-points, spin-polarised): 58 min on 16 vCPUs (Intel Xeon).", "PBEsol+U single point, 6 runs (24 atoms, spin-polarised): from 16 s (20 k-points, light settings) to 40 s (32 k-points) on 4 vCPUs, summing to 2.5 min.", "PBEsol+U single point (24 atoms, 144 k-points, spin-polarised): 22 s on 16 vCPUs (AMD EPYC).", "PBEsol+U search for the lowest filling of the orbitals, 3 runs (24 atoms, 8 k-points, spin-polarised, light settings): 16 to 93 s each on 4 vCPUs, summing to 2.3 min.", "PBEsol+U single point with band energies, 6 runs (24 atoms, 144 k-points, spin-polarised): from 27 s (bands at 10 k-points) to 51 s (bands at 89 k-points) on 16 vCPUs, summing to 4.0 min.", "PBEsol+U DFPT permittivity and Born charges with their ground state, 2 runs (24 atoms, spin-polarised): 2.8 min (8 k-points) and 3.0 min (48 k-points, 64-point k-mesh for the field's response in a reduced basis) on 16 vCPUs.", "PBEsol+U relaxation, 2 runs (24 atoms, spin-polarised): 41 s (144 k-points, 2 steps) and 44 s (32 k-points, 8 steps) on 16 vCPUs (AMD EPYC).", "PBEsol+U DFPT Γ-point phonons, permittivity and Born charges with their ground state (24 atoms, 48 k-points, 64-point k-mesh for the field's response in a reduced basis, spin-polarised): 66 min on 16 vCPUs (AMD EPYC).", "Together these used 53 vCPU-hours."]}}